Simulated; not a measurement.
{"formula": "CsRh2As2", "space_group": "I4/mmm", "property": "electric field gradients and quadrupole couplings", "method": {"name": "r²SCAN", "program": "dft", "known_error": "In our tests on 74 crystals, 83 quadrupole couplings of various elements lay typically 10% from the measured ones, and within 25% four times in five, though small ones can be far off."}, "notes": ["The gradients are for atoms at rest. Vzz is the tensor's principal value of largest size. A coupling is the size of eQVzz/h, for the isotope's tabulated quadrupole moment Q (Stone, IAEA, INDC(NDS)-0833, 2021)."], "caution": "Some of these results are doubtful; see the notes after them.", "structure": {"cell": {"a": 4.016, "c": 14.885}, "sites": [["Cs", "2a", 0, 0, 0], ["Rh", "4d", 0, 0.5, 0.25], ["As", "4e", 0, 0, 0.3413]], "relaxed_in": "r²SCAN", "starting_structure": "a calculated one from the Materials Project"}, "values": {"sites": {"Cs": {"Vzz_1e21_V_per_m2": -9.92, "asymmetry": 0.0, "isotope": "133Cs", "quadrupole_coupling_size_MHz": 0.823, "highest_NQR_line_MHz": 0.176}, "Rh": {"Vzz_1e21_V_per_m2": 1.64, "asymmetry": 0.0}, "As": {"Vzz_1e21_V_per_m2": -6.48, "asymmetry": 0.0, "Vzz_axis": "along c", "isotope": "75As", "quadrupole_coupling_size_MHz": 48.7, "highest_NQR_line_MHz": 24.4}}}, "ground_state": {"method": "r²SCAN", "program": "dft", "energy_above_hull_meV_per_atom": 0, "magnetic_order": "none"}, "notes_on_the_results": {"notes": ["By Löwdin's projections, As's p orbital along the axis of Vzz holds 1.21 electrons, and the two across it 1.13 each on average. These counts move charge from anions to cations, so they compare only between sites with like neighbours, and to about 0.03 electron. In our tests an imbalance of under 0.2 electron followed the gradient poorly.", "At Cs and Rh, a coarser mesh of k-points may change the gradient by up to a quarter, or by 0.04 × 10²¹ V/m² where it is small."]}, "run_times": {"this_property": ["r²SCAN single point with electric field gradients, 2 runs (5 atoms): 17 s (1,728 k-points) and 25 s (3,200 k-points) on 4 vCPUs (AMD EPYC).", "r²SCAN single point (5 atoms, 800 k-points): 17 s on 4 vCPUs (AMD EPYC).", "Together these used 3.9 vCPU-minutes."]}}